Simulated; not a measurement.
{"formula": "Y2MoTe3O12", "space_group": "Pnma", "property": "effective masses", "method": {"name": "r²SCAN+rVV10 without spin–orbit coupling or phonons, as the bare bands' conductivity masses, averaged over each edge's carriers at 300 K", "program": "The DFT code and BoltzTraP2 26.3.1", "known_error": "We have no test on bands as narrow as its holes', whose masses depend strongly on the functional, and whose real carriers often hop as small polarons, while in our tests the electrons' masses of 12 semiconductors were 8% off HSE06's."}, "notes": ["The layers lie in the bc plane.", "A carrier's mass is the harmonic mean over directions.", "The distance to the next band is the least at one k-point, among the states within 0.1 eV of the edge.", "The remaining notes are on the crystal's structure and ground state.", "In a wide-gap oxide of Ti, V, Nb, Ta, Mo or W, the gap in r²SCAN+rVV10 is typically 0 to 15% below the measured edge of absorption, by our tests."], "values": {"electron_mass_mₑ": 2.2, "electron_masses_by_direction_mₑ": {"along b": 0.99, "along c": 3.1, "along a": 44}, "electron_mass_within_layers_mₑ": 1.5, "electron_density_of_states_mass_mₑ": 3.5, "effective_density_of_conduction_states_at_300_K_per_cm3": 1.7e+20, "conduction_bottom_at": "Γ", "distance_to_the_next_conduction_band_eV": 0.0, "hole_mass_mₑ": 3.3, "hole_masses_by_direction_mₑ": {"along b": 1.5, "along c": 6.3, "along a": 14}, "hole_mass_within_layers_mₑ": 2.4, "hole_density_of_states_mass_mₑ": 3.7, "effective_density_of_valence_states_at_300_K_per_cm3": 1.8e+20, "valence_top_at": "Γ", "distance_to_the_next_valence_band_eV": 0.0}, "structure": {"cell": {"a": 17.364, "b": 11.098, "c": 5.189}, "sites": [["Y", "8d", 0.0609, 0.0777, 0.2467], ["Mo", "4c", 0.1772, 0.25, 0.7349], ["Te", "4c", 0.4515, 0.25, 0.7807], ["Te", "8d", 0.1709, 0.5863, 0.7279], ["O", "4c", 0.0377, 0.25, 0.4885], ["O", "4c", 0.1197, 0.25, 0.0234], ["O", "4c", 0.2703, 0.25, 0.849], ["O", "4c", 0.3587, 0.25, 0.354], ["O", "8d", 0.0104, 0.6151, 0.0982], ["O", "8d", 0.071, 0.5633, 0.5832], ["O", "8d", 0.1596, 0.5111, 0.0418], ["O", "8d", 0.1716, 0.1181, 0.5354]], "relaxed_in": "r²SCAN+rVV10", "starting_structure": "a measured one from the Crystallography Open Database"}, "ground_state": {"method": "r²SCAN+rVV10", "program": "dft", "energy_above_hull_meV_per_atom": 0, "magnetic_order": "none"}, "run_times": {"this_property": ["r²SCAN+rVV10 single point with band energies, 7 runs (72 atoms, 12 k-points): from 18 s (bands at 1 k-point) to 5.1 min (bands at 320 k-points) on 16 vCPUs (AMD EPYC), summing to 17 min.", "BoltzTraP2, band interpolation and Boltzmann transport (72 atoms, 16 bands, 402 irreducible k-points): 8 s on 4 vCPUs (AMD EPYC).", "Together these used 4.4 vCPU-hours."]}}